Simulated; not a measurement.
{"formula": "NbOF3", "space_group": "Aem2", "property": "one free layer's structure and bands, and the energy to peel it off the crystal", "method": {"name": "r²SCAN+rVV10, with HSE06 for the gap that is marked so", "program": "dft", "known_error": "In our tests its exfoliation energies lay within the wide scatter of measurements for three crystals and 35% under the one measurement for a fourth, the gaps of 11 monolayers were on average a fifth narrower than tunnelling spectra give on a substrate (which itself narrows them), and the ionisation energies of three dichalcogenides were within 0.15 eV of the usual values on a substrate, so that with the narrow gaps their affinities came out 0.4 to 0.6 eV too large, while wide-gap BN's ionisation energy was 1.5 eV too small. Those tests were all without HSE06."}, "notes": ["The layer's values leave out spin–orbit coupling.", "The shortest contact between the crystal's layers is F–F.", "The layer was relaxed with about 14 Å of vacuum between its images, keeping its symmetry, and wasn't tested for distortions or unstable vibrations. Its cell is converged to about 0.3% by its stress, with any steps made between relaxations in fixed cells.", "The space group and the ground state are the bulk crystal's, as are the sizes of the errors in the later notes, though their warnings about the method hold for the layer too.", "The remaining notes are on the crystal's structure and ground state.", "In a wide-gap oxide of Ti, V, Nb, Ta, Mo or W, the gap in r²SCAN+rVV10 is typically 0 to 15% below the measured edge of absorption, by our tests."], "caution": "Some of these results are doubtful; see the notes after them.", "structure": {"free_layer": {"layer_group_in_its_standard_setting": "pb2_1m", "cell": {"a": 5.57, "b": 5.519, "gamma": 90.0}, "columns": ["element", "x", "y", "height_Å"], "atoms": [["Nb", 0.005, 0.7738, 0.0], ["Nb", 0.505, 0.2262, 0.0], ["O", 0.2825, 0.9657, 0.0], ["O", 0.7825, 0.0343, 0.0], ["F", 0.4904, 0.2918, -1.82], ["F", 0.9904, 0.7082, -1.82], ["F", 0.2063, 0.4598, 0.0], ["F", 0.7063, 0.5402, 0.0], ["F", 0.4904, 0.2918, 1.82], ["F", 0.9904, 0.7082, 1.82]], "relaxed_in": "r²SCAN+rVV10"}, "bulk_crystal": {"cell": {"a": 5.626, "b": 8.094, "c": 5.595}, "sites": [["Nb", "4c", 0.224, 0.25, 0], ["O", "4c", 0.001, 0.25, 0.2351], ["F", "4c", 0.497, 0.25, 0.7219], ["F", "8d", 0.264, 0.0215, 0.965]], "relaxed_in": "r²SCAN+rVV10", "starting_structure": "a calculated one from the Alexandria database"}}, "values": {"exfoliation_energy_meV_per_Å2": 23.3, "exfoliation_energy_meV_per_atom": 73, "exfoliation_energy_from_a_better_stacking_meV_per_Å2": 24.1, "layer_band_gap_eV": 3.37, "layer_gap_is_direct": true, "layer_valence_top_at": "Γ", "layer_conduction_bottom_at": "Γ", "layer_band_gap_hse06_eV": 4.37, "layer_ionisation_energy_eV": 10.25, "layer_electron_affinity_eV": 6.88, "layer_magnetic_order": "none", "layer_thickness_between_outermost_nuclei_Å": 3.64, "layer_strain_when_freed_percent": {"least": -1.9, "greatest": -0.5}, "layer_spacing_in_the_crystal_Å": 4.05, "shortest_contact_between_layers_Å": 2.68}, "ground_state": {"method": "r²SCAN+rVV10", "program": "dft", "energy_above_hull_meV_per_atom": 9, "magnetic_order": "none"}, "notes_on_the_results": {"notes": ["By an estimate from runs of rigid layers, the crystal would gain 0.7 meV/Å² by sliding its layers to another stacking.", "Where the edges lie is less sure than the gap, since other valleys may come close.", "In HSE06, by the DFT code, at the same positions and without spin–orbit coupling, the layer's gap is 4.37 eV, direct or nearly so. The crystal's gap in HSE06 is 4.37 eV.", "The remaining notes are on the crystal's structure and ground state.", "The crystal lies 9 meV per atom above another structure of this formula, one from our own calculations in space group Cmcm."]}, "run_times": {"this_property": ["r²SCAN+rVV10 single point, 7 runs (10 atoms): from 7 s to 11 s (both of those: 112 k-points) on 4 vCPUs (AMD EPYC), summing to 64 s.", "r²SCAN+rVV10 relaxation in a fixed cell, 6 runs (10 atoms, 16 k-points, cell with vacuum): from 18 s (6 steps) to 24 s (9 steps) on 4 vCPUs (AMD EPYC), summing to 2.1 min.", "r²SCAN+rVV10 single point with band energies (10 atoms, 16 k-points, bands at 30 k-points, cell with vacuum): 10 s on 16 vCPUs (AMD EPYC).", "r²SCAN+rVV10 single point with band energies, 2 runs (10 atoms, 16 k-points, cell with vacuum): 15 s (bands at 6 k-points) and 18 s (bands at 19 k-points) on 4 vCPUs (AMD EPYC).", "HSE06 single point with band energies, 2 runs (10 atoms): 11 s (48 k-points, bands at 1 k-point) and 17 s (12 k-points, bands at 2 k-points, cell with vacuum) on 16 vCPUs (AMD EPYC).", "Together these used 25 vCPU-minutes."]}}